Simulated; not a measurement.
{"formula": "Ba4As", "space_group": "Cm", "property": "magnetic moments under pressure", "method": {"name": "r²SCAN+rVV10, from cells of slightly less and more volume with the shape and atoms relaxed, at 0 K", "program": "dft", "known_error": "In our tests of r²SCAN on three strongly magnetic metals, the net moment's fall with pressure was within 12% of the measured one in two of them, but three times too small in YFe₂, and in 29 crystals whose d ln m/d ln V was 1 or more, another meta-GGA found no magnetic order in half, and typically differed by a factor of two in the rest."}, "notes": ["Its molecules, chains or layers are only weakly bound to one another, so the modulus, and any slope per GPa, is rough.", "The remaining notes are on the crystal's structure and ground state.", "The crystal's structure is within 0.1 Å of space group C2/m."], "caution": "The crystal's structure or ground state is in some doubt; see the notes after the results.", "structure": {"cell": {"a": 15.514, "b": 4.198, "c": 9.669, "beta": 127.54}, "sites": [["Ba", "2a", 0, 0, 0], ["Ba", "2a", 0.0562, 0, 0.5895], ["Ba", "2a", 0.2408, 0, 0.4749], ["Ba", "2a", 0.8154, 0, 0.1119], ["As", "2a", 0.5282, 0, 0.2951]], "relaxed_in": "r²SCAN+rVV10", "starting_structure": "a calculated one from the Alexandria database"}, "values": {"log_moment_slope_with_log_volume": -0.9, "hydrostatic_bulk_modulus_GPa": 14.9}, "ground_state": {"method": "r²SCAN+rVV10", "program": "dft", "energy_above_hull_meV_per_atom": 50, "magnetic_order": "ferromagnetic", "kind_of_order_is_decided_in_this_method": false}, "notes_on_the_results": {"notes": ["With 2% less and more volume (steps of 0.02 in ln V), and the shape and atoms relaxed, in the same magnetic order, the pressure changes by +0.31 and −0.29 GPa, which is a bulk modulus of 14.9 GPa. Each 1% of volume changes a by 0.42%, b by 0.20% and c by 0.39%, and the angles too.", "The integral of the spin density's size, which is 0.42 μB per atom, changes by +1.80% when squeezed and by −1.81% when stretched, so d ln m/d ln V is −0.90. The net moment changes by +0.020 and −0.022 μB per formula unit.", "The remaining notes are on the crystal's structure and ground state.", "The crystal's relaxation moved far from the starting structure.", "The crystal's relaxation began in space group I4/m with 5 atoms in the primitive cell, and didn't keep that symmetry.", "DFT often gives a metal weak moments that the real one lacks, so this one's may not be real."]}, "run_times": {"this_property": ["r²SCAN+rVV10 relaxation in a fixed cell, 9 runs (5 atoms, 375 k-points, spin-polarised): from 34 s (1 step) to 2.2 min (4 steps) on 16 vCPUs, summing to 11 min."]}}